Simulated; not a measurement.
{"formula": "Sc3VRu4", "space_group": "P4/mmm", "property": "relaxed structure and formation energy", "method": {"name": "r²SCAN", "program": "dft", "known_error": "On alloys and other crystals with few anions or none in our tests, it missed measured formation enthalpies by 0.05 eV per atom and volumes by 1.5% on average. Its competing phases and elements may have used one too. Put on one zero, their energies agreed within 0.13 meV per atom in nine of ten, but about one magnetic run in fifty ended in another state."}, "notes": ["A learned potential took the relaxation's first steps, and DFT finished it. No distortion of lower symmetry was looked for, except any that an order of spins or orbitals brings, so the crystal may be unstable against one.", "The hull is built from a list of measured and predicted phases of these elements, in the same method. Most of those were relaxed by a learned potential and then loosely by DFT, which in a few left the potential's cell as it was.", "In our tests the cohesive energies of 22 transition metals missed by 0.4 eV per atom on average, and a compound carries its elements' errors in proportion.", "The states at the Fermi level are averaged over about 0.1 eV.", "A label such as Sc1 counts that element's sites, in the structure's order.", "The formation energy is relative to hcp Sc (ferromagnetic in r²SCAN, unlike the real metal; the moments lower that metal by about 40 meV per Sc atom), bcc V and hcp Ru."], "values": {"formation_energy_eV_per_atom": -0.547, "energy_above_hull_meV_per_atom": 9, "cohesive_energy_eV_per_atom": 5.79, "band_gap_eV": 0.0, "states_at_fermi_level_per_eV_per_atom": 0.4, "unenhanced_sommerfeld_coefficient_mJ_per_K2_per_mol_of_atoms": 0.95, "density_g_per_cm3": 7.91, "volume_Å3_per_atom": 15.49, "magnetic_order": "none", "dimensions_of_bonding": 3, "is_polar": false, "nearest_neighbours_Å": {"V–Ru": 2.62, "Sc–Ru": 2.71}, "neighbours": {"Sc1": "8 Ru at 2.75 Å and 6 Sc (4 at 3.12 and 2 at 3.20 Å)", "Sc2": "8 Ru (4 at 2.71 and 4 at 2.82 Å), 5 Sc (4 at 3.12 and 1 at 3.20 Å) and 1 V at 3.16 Å", "V": "8 Ru at 2.62 Å, 4 V at 3.12 Å and 2 Sc at 3.16 Å", "Ru1": "8 Sc (4 at 2.71 and 4 at 2.75 Å) and 4 Ru at 3.12 Å", "Ru2": "4 V at 2.62 Å, 5 Ru (1 at 2.81 and 4 at 3.12 Å) and 4 Sc at 2.82 Å"}, "lowest_mixture_of_other_formulas": [{"formula": "Sc2VRu3", "space_group": "Cmmm", "share_of_atoms": 0.75, "formation_energy_eV_per_atom": -0.554, "structure_is_from": "Alexandria"}, {"formula": "ScRu", "space_group": "Pm-3m", "share_of_atoms": 0.25, "formation_energy_eV_per_atom": -0.559, "structure_is_from": "the Materials Project"}], "energy_above_that_mixture_meV_per_atom": 9}, "structure": {"cell": {"a": 3.121, "c": 12.727}, "sites": [["Sc", "1a", 0, 0, 0], ["Sc", "2g", 0, 0, 0.2515], ["V", "1b", 0, 0, 0.5], ["Ru", "2h", 0.5, 0.5, 0.1285], ["Ru", "2h", 0.5, 0.5, 0.3894]], "relaxed_in": "r²SCAN", "before_relaxation": {"source": "a calculated one from the Alexandria database", "space_group": "P4/mmm", "cell": {"a": 3.136, "c": 12.833}, "sites": [["Sc", "1a", 0, 0, 0], ["Sc", "2g", 0, 0, 0.2516], ["V", "1b", 0, 0, 0.5], ["Ru", "2h", 0.5, 0.5, 0.1288], ["Ru", "2h", 0.5, 0.5, 0.3891]]}}, "notes_on_the_results": {"notes": ["Another structure of this formula, one built by analogy with a form of Sc₃HfRu₄, in space group R-3m, lies 4 meV per atom below the crystal, which counts as a tie, and has nearly the same volume.", "The relaxed crystal is itself among the listed phases, one from Alexandria.", "No lower state came from starting with parallel or opposed spins."]}, "run_times": {"relaxation_and_ground_state": ["The learned potential PET-OMat, first guess at the structure, which DFT may not use (8 atoms): 10 s on 4 vCPUs (AMD EPYC).", "r²SCAN single point, 8 runs (8 atoms): from 7 s (72 k-points, spin-polarised) to 19 s (507 k-points, spin-polarised, light settings) on 4 vCPUs (AMD EPYC), summing to 94 s.", "r²SCAN single point, 4 runs (16 atoms, spin-polarised, light settings): from 10 s (196 k-points) to 17 s (200 k-points) on 16 vCPUs (AMD EPYC), summing to 52 s.", "r²SCAN relaxation (8 atoms, 288 k-points, 5 steps): 10 s on 4 vCPUs (AMD EPYC).", "r²SCAN single point with band energies (8 atoms, 507 k-points, bands at 198 k-points): 15 s on 4 vCPUs (AMD EPYC).", "Together these used 22 vCPU-minutes."]}}